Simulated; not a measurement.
{"formula": "SrCa5", "space_group": "Amm2", "property": "magnetic ground state among collinear orders", "method": {"name": "r²SCAN", "program": "dft", "known_error": "On metals with no moment on V to Ni or in an f shell in our tests, it told rightly whether a magnet has a net moment or is an antiferromagnet in 4 of 7, gave moments to 7 of 18 that have no magnetic order, and made weak magnets' moments several times too large. Its competing phases and elements may have used any of our builds. Put on one zero, their energies agreed within 0.13 meV per atom in nine of ten, but about one magnetic run in fifty ended in another state."}, "notes": ["The moments are spins alone, and a site's is that within a sphere whose radius is about 0.4 of its atom's shortest bond.", "A label such as Ca1 counts that element's sites, in the structure's order."], "caution": "Some of these results are doubtful; see the notes after them.", "structure": {"cell": {"a": 6.511, "b": 4.003, "c": 20.836}, "sites": [["Sr", "2a", 0, 0, 0], ["Ca", "2a", 0, 0, 0.3308], ["Ca", "2a", 0, 0, 0.6694], ["Ca", "2b", 0.5, 0, 0.1125], ["Ca", "2b", 0.5, 0, 0.4419], ["Ca", "2b", 0.5, 0, 0.778]], "relaxed_in": "r²SCAN", "starting_structure": "a calculated one from the Alexandria database"}, "values": {"magnetic_order": "ferromagnetic", "kind_of_order_is_decided_in_this_method": false, "net_moment_μB_per_formula_unit": 0.11, "magnetisation_T": 0.005, "site_moments_μB": {"Ca1": 0.06, "Ca2": 0.05, "Ca3": 0.04, "Ca4": 0.05, "Ca5": 0.04}, "spin_polarisation_at_fermi_level_percent": -29, "list_of_orders": [{"order": "parallel spins with another filling of the orbitals", "energy_meV_per_magnetic_atom": -25}, {"order": "parallel spins", "energy_meV_per_magnetic_atom": 0}, {"order": "no moments", "energy_meV_per_magnetic_atom": 12.4}]}, "ground_state": {"method": "r²SCAN", "program": "dft", "energy_above_hull_meV_per_atom": 0}, "notes_on_the_results": {"notes": ["By their coarse meshes of k-points, the list's energies can be several meV off.", "The polarisation is averaged over about 0.1 eV, and is negative since it favours the minority spin.", "The magnetic order is undecided, since a rougher run with opposed spins, which are slight within the atomic spheres, ended near or below parallel spins and wasn't followed up. The values are for the lowest of the other states. DFT often gives a metal weak moments that the real one lacks, so this one's may not be real.", "This is the lowest state, but for one that is told of below, found from 11 collinear starts. The list's distances and energies, per Ca, are from rougher runs with fewer k-points, on the structure relaxed from parallel spins. With the two compared states relaxed and with the full k-points, the best other state lies 34 meV per Ca higher. One rougher run, whose opposed spins are slight within the atomic spheres, ended 25 meV per Ca below parallel spins, and isn't counted among the other states. So parallel spins may lead by less or not at all."]}}